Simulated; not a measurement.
{"formula": "Ba4Sn3O10", "space_group": "Cmce", "property": "dielectric response", "method": {"name": "r²SCAN perturbation theory, at 0 K", "program": "dft", "known_error": "In our tests against measurements, in r²SCAN, electronic permittivities of main-group and closed-shell compounds were typically 4% too high (65 crystals), and static ones from 20 to 40 were 16% off (20, mostly measured at room temperature)."}, "notes": ["The indices and the reflectance, at normal incidence, hold well below the gap and above the vibrations, and the polarisability is by Clausius and Mossotti's relation. A single permittivity is a mean over directions, and the single index and the reflectance follow from the mean electronic permittivity. The principal indices are listed lowest first, and the birefringence is their spread.", "Tensors have x along a and y in the plane of a and b, and a Born tensor is that of the atom at its site's listed position, with a row for each direction of the field. An element's sites are numbered in the structure's order.", "The listed frequencies are harmonic, at Γ and transverse, with each degenerate set given once. Stability away from Γ wasn't calculated.", "The values leave out spin–orbit coupling.", "The remaining notes are on the crystal's structure and ground state.", "The gap in r²SCAN is typically 20 to 30% too narrow, by our tests."], "caution": "The crystal's structure or ground state is in some doubt; see the notes after the results.", "structure": {"cell": {"a": 5.983, "b": 13.424, "c": 13.841}, "sites": [["Ba", "8f", 0, 0.032, 0.3573], ["Ba", "8f", 0, 0.2357, 0.114], ["Sn", "4a", 0, 0, 0], ["Sn", "8f", 0, 0.1353, 0.8452], ["O", "8e", 0.25, 0.3858, 0.25], ["O", "8f", 0, 0.0315, 0.1456], ["O", "8f", 0, 0.2181, 0.3362], ["O", "16g", 0.2271, 0.1116, 0.9622]], "relaxed_in": "r²SCAN", "starting_structure": "a calculated one from the Materials Project"}, "values": {"static_permittivity": 24.8, "electronic_permittivity": 3.77, "ionic_permittivity": 21.0, "refractive_index": 1.94, "principal_refractive_indices": [1.917, 1.934, 1.975], "birefringence": 0.057, "reflectance_below_the_gap": 0.103, "electronic_polarisability_Å3_per_formula_unit": 31.9, "static_permittivity_tensor": [[26.2, 0, 0], [0, 15.4, 0], [0, 0, 32.8]], "electronic_permittivity_tensor": [[3.68, 0, 0], [0, 3.9, 0], [0, 0, 3.74]], "born_charges_e": [{"site": "Ba1", "mean": 2.76, "tensor": [[2.71, 0, 0], [0, 3.06, 0.05], [0, 0.16, 2.51]]}, {"site": "Ba2", "mean": 2.73, "tensor": [[2.64, 0, 0], [0, 3.02, 0.25], [0, 0.25, 2.53]]}, {"site": "Sn1", "mean": 3.53, "tensor": [[3.04, 0, 0], [0, 3.61, -0.4], [0, -0.78, 3.95]]}, {"site": "Sn2", "mean": 3.86, "tensor": [[3.82, 0, 0], [0, 3.7, -0.35], [0, -0.32, 4.05]]}, {"site": "O1", "mean": -2.31, "tensor": [[-2.67, 0, 0.73], [0, -1.75, 0], [0.75, 0, -2.53]]}, {"site": "O2", "mean": -2.22, "tensor": [[-1.81, 0, 0], [0, -2.47, -0.04], [0, 0.14, -2.39]]}, {"site": "O3", "mean": -2.22, "tensor": [[-1.91, 0, 0], [0, -3.04, 0.03], [0, 0.08, -1.73]]}, {"site": "O4", "mean": -2.18, "tensor": [[-2.16, -0.24, 0.03], [-0.2, -2.16, 0.17], [-0.03, 0.3, -2.21]]}], "infrared_active_frequencies_cm-1": [49, 55, 58, 71, 76, 76, 80, 104, 107, 115, 120, 126, 137, 143, 152, 153, 189, 190, 204, 212, 261, 291, 300, 313, 313, 341, 354, 361, 383, 391, 435, 468, 483, 510, 544, 564, 574, 623, 647, 683, 776], "permittivity_that_each_adds": [4.92, 0.0, 0.86, 3.87, 0.01, 1.54, 0.28, 0.18, 2.06, 0.08, 0.99, 0.53, 0.89, 0.11, 0.56, 0.0, 0.24, 0.3, 0.04, 0.0, 0.63, 0.36, 0.04, 0.3, 0.55, 0.04, 0.45, 0.02, 0.07, 0.14, 0.29, 0.21, 0.13, 0.08, 0.01, 0.01, 0.0, 0.01, 0.12, 0.09, 0.03], "other_optical_frequencies_cm-1": [36, 49, 51, 62, 63, 67, 69, 74, 75, 82, 87, 91, 93, 105, 110, 111, 116, 124, 131, 141, 149, 168, 169, 178, 183, 194, 198, 202, 213, 236, 243, 270, 274, 275, 279, 288, 315, 322, 323, 345, 357, 373, 389, 392, 408, 438, 449, 450, 452, 469, 504, 516, 592, 594, 625, 646, 683, 789], "highest_polar_longitudinal_frequency_cm-1": 791}, "ground_state": {"method": "r²SCAN", "program": "dft", "energy_above_hull_meV_per_atom": 80, "magnetic_order": "none"}, "notes_on_the_results": {"notes": ["Of the 21.0 that the ions add to the mean permittivity, 4.92 comes from the vibration at 49 cm⁻¹ (kinetic energy 78% Ba, 12% O and 11% Sn), 3.87 from that at 71 cm⁻¹ (68% Ba and 26% O) and 2.06 from that at 107 cm⁻¹ (44% O, 43% Ba and 13% Sn). The polar vibrations' mean frequency, weighted by what each adds and taken over inverse squares, is 74 cm⁻¹.", "The lowest optical vibration's kinetic energy is 38% O, 31% Sn and 31% Ba, and the highest one's 96% O.", "The structure's symmetry forbids piezoelectricity.", "The remaining notes are on the crystal's structure and ground state.", "The crystal lies 80 meV per atom above another structure of this formula, one from the Materials Project in space group I4/mmm."]}, "run_times": {"this_property": ["r²SCAN DFPT Γ-point phonons, permittivity and Born charges with their ground state (34 atoms, 16 k-points, further k-points of its own for the field's response): 6.3 min on 4 vCPUs (AMD EPYC)."]}}